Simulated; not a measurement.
{"formula": "MgZrPt2Sb2", "space_group": "I-42d", "property": "Seebeck coefficient against doping and temperature", "of": {"carriers": "electrons"}, "method": {"name": "Boltzmann equation at a constant relaxation time, on HSE06's bands with spin–orbit coupling, as our own script fitted them to its levels and r²SCAN's", "program": "The DFT code and BoltzTraP2 26.3.1", "known_error": "In our tests on 16 doped crystals with gaps under 1 eV in r²SCAN, it missed 66 measured coefficients by 20 μV/K in the median, and nine in ten by under 70."}, "notes": ["BoltzTraP2 interpolated the bands from 116 k-points that symmetry leaves distinct, and misses further points near the edges by about 1 meV.", "In an intermetallic compound of a transition metal, HSE06 can make the gap far too wide.", "Each mass is that of one parabolic band with as many electrons and the same conductivity or Seebeck coefficient. Those are of the electrons alone, and count the undoped crystal's own among them.", "The values without an axis are for grains of all orientations side by side.", "While one sign of carrier conducts, the coefficient depends on how the relaxation time changes with energy, and not on its length. The second set of values has scattering in proportion to the density of states, which in doped crystals missed measurements by more, nearly always falling short, and sometimes had the wrong sign.", "Doping only moves the Fermi level in the static crystal's bands, which is crude at 10²¹ per cm³. Phonon drag and polarons are left out, and whether the crystal can be so doped or so heated isn't calculated.", "The remaining notes are on the crystal's structure and ground state.", "The ground state's two gaps alone don't show whether spin–orbit coupling has inverted the bands.", "With spin–orbit coupling a gap in r²SCAN is usually too narrow, unless the bands are inverted, so it needn't be nearer the real one than the gap without."], "caution": "Some of these results are doubtful; see the notes after them.", "structure": {"cell": {"a": 6.346, "c": 12.727}, "sites": [["Mg", "4a", 0, 0, 0], ["Zr", "4b", 0, 0, 0.5], ["Pt", "8d", 0.2608, 0.25, 0.125], ["Sb", "8c", 0, 0, 0.245]], "relaxed_in": "r²SCAN", "starting_structure": "a calculated one from the Open Quantum Materials Database"}, "values": {"net_doping_per_cm3": [1e+18, 1e+19, 1e+20, 1e+21], "seebeck_coefficient_microvolt_per_K": {"300 K": [-282, -122, -54, -66], "600 K": [-392, -235, -130, -112], "900 K": [-27, -315, -214, -143]}, "seebeck_coefficient_with_scattering_by_density_of_states_microvolt_per_K": {"300 K": [-207, -49, 21, -12], "600 K": [-299, -128, 4, -9], "900 K": [-71, -182, -42, -8]}, "seebeck_coefficient_by_axis_microvolt_per_K": {"a": {"300 K": [-284, -125, -62, -73], "600 K": [-404, -248, -151, -121], "900 K": [-50, -342, -241, -152]}, "c": {"300 K": [-279, -119, -42, -33], "600 K": [-375, -217, -94, -75], "900 K": [10, -268, -158, -107]}}, "conductivity_over_relaxation_time_1e18_per_ohm_m_s": {"300 K": [0.12, 0.94, 4.4, 22], "600 K": [0.075, 0.65, 3.9, 23], "900 K": [0.18, 0.46, 3.4, 22]}, "conductivity_over_relaxation_time_by_axis_1e18_per_ohm_m_s": {"a": {"300 K": [0.097, 0.79, 4.0, 27], "600 K": [0.065, 0.57, 3.7, 28], "900 K": [0.17, 0.44, 3.4, 27]}, "c": {"300 K": [0.16, 1.2, 5.2, 12], "600 K": [0.096, 0.82, 4.3, 13], "900 K": [0.21, 0.51, 3.2, 13]}}, "undoped_seebeck_coefficient_microvolt_per_K": {"300 K": -35, "600 K": 43, "900 K": 97}, "undoped_seebeck_coefficient_with_scattering_by_density_of_states_microvolt_per_K": {"300 K": -174, "600 K": -69, "900 K": 7}, "undoped_seebeck_coefficient_by_axis_microvolt_per_K": {"a": {"300 K": -140, "600 K": 27, "900 K": 80}, "c": {"300 K": 69, "600 K": 62, "900 K": 122}}, "undoped_conductivity_over_relaxation_time_1e18_per_ohm_m_s": {"300 K": 8.9e-05, "600 K": 0.021, "900 K": 0.18}, "undoped_conductivity_over_relaxation_time_by_axis_1e18_per_ohm_m_s": {"a": {"300 K": 6.7e-05, "600 K": 0.017, "900 K": 0.17}, "c": {"300 K": 0.00014, "600 K": 0.028, "900 K": 0.22}}, "undoped_carriers_of_each_sign_per_cm3": {"300 K": 380000000000000.0, "600 K": 1.4e+17, "900 K": 1.6e+18}, "fermi_level_above_the_conduction_band_bottom_eV": {"300 K": [-0.02, 0.07, 0.21, 0.43], "600 K": [-0.12, 0.01, 0.18, 0.41], "900 K": [-0.2, -0.08, 0.12, 0.38]}, "conductivity_mass_in_electron_masses": {"300 K": [0.24, 0.3, 0.64, 1.3], "600 K": [0.39, 0.43, 0.72, 1.2], "900 K": [0.62, 0.65, 0.84, 1.3]}, "seebeck_mass_in_electron_masses": {"300 K": [0.19, 0.21, 0.39, 2.3], "600 K": [0.27, 0.3, 0.54, 2.1], "900 K": [0.5, 0.52, 0.78, 1.9]}, "highest_power_factor_over_relaxation_time_1e10_W_per_m_K2_s": {"300 K": 9.6, "600 K": 29, "900 K": 46}, "doping_at_that_power_factor_per_cm3": {"300 K": 1e+21, "600 K": 1e+21, "900 K": 1e+21}, "seebeck_coefficient_at_that_power_factor_microvolt_per_K": {"300 K": -66, "600 K": -112, "900 K": -143}, "with_a_coefficient_of_at_least_100_microvolt_per_K": {"highest_power_factor_over_relaxation_time_1e10_W_per_m_K2_s": {"300 K": 1.4}, "doping_at_that_power_factor_per_cm3": {"300 K": 8e+18}, "seebeck_coefficient_at_that_power_factor_microvolt_per_K": {"300 K": -135}}, "gap_of_these_bands_eV": 0.46}, "ground_state": {"method": "r²SCAN", "program": "dft", "energy_above_hull_meV_per_atom": 0, "magnetic_order": "none"}, "notes_on_the_results": {"notes": ["The bands are r²SCAN's, corrected by a fit to HSE06's own levels at 35 k-points. Near the edges the fit misses a point that is left out of it by about 4 meV, on average.", "The bands have a gap of 0.46 eV, against a gap of 0.23 eV in r²SCAN with spin–orbit coupling. HSE06 was made self-consistent on a thin k-mesh, which can widen a narrow gap by about 0.05 eV.", "Within 0.3 eV of their bottom, the conduction bands have minima at Γ (one valley).", "The undoped crystal's own electrons and holes change the coefficient by 10 μV/K or more up to 10¹⁸ per cm³ at 600 K and up to 10¹⁹ at 900 K, and the second set's often at heavier doping and lower temperature too. Those values hang on the gap, and on giving electrons and holes the same relaxation time.", "The undoped values hang on the gap, and the coefficient above all on the assumption that electrons and holes have the same relaxation time. At 600 K the two sets disagree even in its sign, so the bands alone don't settle it. At 300 K they hold only for a perfect crystal, since a real one's defects can outnumber so few carriers.", "The highest power factor is sought among the dopings of 10¹⁷ to 10²¹ per cm³ that give the coefficient the carriers' own sign, and leave the Fermi level within 0.5 eV of the gap. At 300, 600 and 900 K it is still rising at one of those limits. At 300 K its coefficient is under 100 μV/K in size, so the carriers' own conduction of heat would leave a poor thermoelectric.", "The remaining notes are on the crystal's structure and ground state.", "Without spin–orbit coupling, a narrow gap in r²SCAN of a compound of Sb, Te, Hg or Tl can be too wide as well as too narrow."]}, "run_times": {"this_property": ["r²SCAN+SOC single point with band energies, 6 runs (12 atoms, 75 k-points): from 15 s (bands at 5 k-points) to 46 s (bands at 60 k-points) on 16 vCPUs (AMD EPYC), summing to 2.6 min.", "Gaussian-process model of a hybrid's correction to the bands, 3 runs: 1 to 2 s each on 4 vCPUs (Intel Xeon), summing to 4 s.", "HSE06+SOC single point with band energies, 3 runs (12 atoms, 16 k-points, light settings): from 80 s (bands at 9 k-points) to 85 s (bands at 12 k-points) on 32 vCPUs (AMD EPYC), summing to 4.2 min.", "BoltzTraP2, band interpolation and Boltzmann transport (12 atoms, 18 bands, 116 irreducible k-points): 9 s on 4 vCPUs (Intel Xeon).", "BoltzTraP2, band interpolation and search for valleys (12 atoms, 18 bands, 116 irreducible k-points): 8 s on 4 vCPUs (Intel Xeon).", "Together these used 2.9 vCPU-hours."]}}